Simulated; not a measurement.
{"formula": "BiRuO4", "space_group": "Pc", "property": "magnetic ground state among collinear orders", "method": {"name": "r²SCAN", "program": "dft", "known_error": "On insulators without a U in our tests, it told rightly whether a magnet has a net moment or is an antiferromagnet in 124 of 135, missed measured ordered moments by 0.4 μB on average, and gave an order to 9 of 22 that really have none. Its competing phases and elements may have used any of our builds. Put on one zero, their energies agreed within 0.13 meV per atom in nine of ten, but about one magnetic run in fifty ended in another state."}, "notes": ["The moments are spins alone, and a site's is that within a sphere whose radius is about 0.4 of its atom's shortest bond. That holds only a third to three quarters of a 4d or 5d ion's spin.", "A label such as O4 counts that element's sites, in the structure's order.", "The values with spin–orbit coupling rest on a further run, with no atom moved and the spins started along c. All the others leave it out.", "The magnetic orders were compared without spin–orbit coupling, which is strong on Ru, and can change which is lowest."], "caution": "Some of these results are doubtful; see the notes after them.", "values": {"magnetic_order": "antiferromagnetic", "kind_of_order_is_decided_in_this_method": true, "net_moment_μB_per_formula_unit": 0.0, "site_moments_μB": {"Ru": [1.2, -1.2], "O4": [0.23, -0.23], "O1": [0.09, -0.09]}, "with_spin_orbit": {"sizes_of_spin_moments_μB": {"Ru": 1.18, "O": {"from": 0.0, "to": 0.23}}}, "without_it_on_the_same_k_points": {"sizes_of_spin_moments_μB": {"Ru": 1.2, "O": {"from": 0.0, "to": 0.23}}}, "list_of_orders": [{"order": "the ground state's order (spins opposed in all of the Ru–Ru pairs at 3.66 Å, none at 3.79 Å and all at 5.62 Å)", "energy_meV_per_magnetic_atom": -183}, {"order": "spins opposed in all of the Ru–Ru pairs at 3.66 Å, all at 3.79 Å and all at 5.62 Å", "energy_meV_per_magnetic_atom": -181}, {"order": "spins opposed in all of the Ru–Ru pairs at 3.66 Å, all at 3.79 Å and none at 5.62 Å", "energy_meV_per_magnetic_atom": -170}, {"order": "spins opposed in all of the Ru–Ru pairs at 3.66 Å, none at 3.79 Å and none at 5.62 Å", "energy_meV_per_magnetic_atom": -147}, {"order": "parallel spins", "energy_meV_per_magnetic_atom": 0}]}, "structure": {"cell": {"a": 5.62, "b": 5.041, "c": 5.48, "beta": 102.64}, "sites": [["Bi", "2a", 0, 0.2203, 0], ["Ru", "2a", 0.4459, 0.2597, 0.5354], ["O", "2a", 0.1081, 0.3727, 0.4154], ["O", "2a", 0.3057, 0.0336, 0.7803], ["O", "2a", 0.5471, 0.4771, 0.2892], ["O", "2a", 0.7439, 0.083, 0.6356]], "relaxed_in": "r²SCAN", "starting_structure": "a calculated one from the Alexandria database"}, "ground_state": {"method": "r²SCAN", "program": "dft", "energy_above_hull_meV_per_atom": 67}, "notes_on_the_results": {"notes": ["By their coarse meshes of k-points, the list's energies can be several meV off.", "The crystal's relaxation began in space group P2_1/c with 12 atoms in the primitive cell, and didn't keep that symmetry.", "The crystal lies 67 meV per atom above another structure of this formula, one from Alexandria in space group P2_1/c.", "Spins are opposed in all of the Ru–Ru pairs at 3.66 Å and in none at 3.79 Å. The spins form (110) layers 1.9 Å apart, two up and two down. The pairs that O bridges at over 140° are Ru–O–Ru at 3.66 Å (145°), all opposed.", "This is the lowest state found from 31 collinear starts. The list's distances and energies, per Ru, are from rougher runs with fewer k-points, on one structure close to the final one. With the two compared states relaxed and with the full k-points, this state lies 144 meV per Ru below parallel spins. The list leaves out further states, from −81 up. In the list, the state at 0 is a metal.", "Parallel spins gain 9.9 meV per Ru by a distortion that changes the crystal's symmetry, to which an opposed order led, and the comparison allows for that.", "Without a U, the gap in r²SCAN of a compound with moments on an open d shell can be several times too narrow."]}}